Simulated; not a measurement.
{"what": "One He atom of 15 eV hits bare W(100), along the normal, as an ion from a plasma would", "aimed_at": "point 31 of an evenly scattered sequence", "series": "Other records change one of the energy, the projectile, the angle, the aim and the surface.", "method": "Born–Oppenheimer dynamics on r²SCAN forces from plane-wave PAW DFT in VASP, at a cutoff of 400 eV, with the PAW files W_sv_GW and He_GW, one k-point off Γ, Gaussian smearing of 0.2 eV and no dipole correction. Our script moved the atoms by velocity Verlet, with a varying time step. The slab was relaxed in r²SCAN, to forces of 0.04 eV/Å, and starts at rest, with no thermal or zero-point motion. The He arrives as a neutral atom with 15 eV far from the surface, and stands for an ion that has been neutralised on its way in. The atoms at the slab's back are on weak springs, with friction and a mass of at least 16 daltons, so that they take up the shock as a deep solid would. Atoms over 3.6 Å to the side of the first contact have a weaker friction, which takes up what would have spread sideways, unless the projectile has touched them or they're off their sites. Spin-polarised states are tried as atoms come loose, but only for H and for those with two or more unpaired electrons when free, and not always for fast ones, which can be taken out from 1 Å beyond a bond's length. If a trial's state is lower, and the atom or group that gains the moment is loose, that gets the difference back as motion, having been pulled back by too high a state. Otherwise the difference is lost. Whatever comes clear of the slab is taken out of the cell, and its energy is corrected for the rest of its way by calculating it and the slab apart. The run ends 60 fs after the last atom had 1 eV or was on its way out, or at a limit of time or steps. It goes on for up to 510 fs after the hardest collision while a halogen, or a projectile heavier than He, is driven in and most of the energy is potential, since it may then rebound. If a bond has changed, an atom other than H is over 2 Å from its place, or the slab has gained or lost an atom, it's then relaxed with its back held, which is a sudden quench.", "surface": "The slab was cut from the bulk crystal, with 7 atomic layers. The lowest 2 are held at the bulk's places. The cell is narrower than the usual one, in which the electrons converged too slowly. That should matter little, since He of this energy hardly moves W. For this impact it was thickened by 1.6 Å of its crystal. The cell is W₆₄, over 80 Å², and 11.1 Å thick. Here only 8 atoms count as its back, and the rest are free. In r²SCAN its top layer relaxed into the c(2×2) zigzag, with its atoms 0.28 Å to either side of their ideal places.", "known_errors": "This is one trajectory, and no yield or mean. The first collision changes smoothly with the aim and the energy, but what leaves and what damage stays can change wholly with a shift of a few tenths of an Å, as a real surface's vibrations would bring. The surface is undamaged, where one under a plasma is soon disordered. The electrons stay in their ground state, so an ion's neutralisation energy and any heating of the electrons are left out. Along the part of its path that lies no more than 1 Å outside the slab, Lindhard and Scharff's formula puts the projectile's loss to them at 0.9 eV (6% of its energy), which is only a rough guide for so slow an atom. The usual cells' sizes and frictions were tested with the learned potential NEP89 and a ZBL repulsion, on 780 impacts of Ar at 25 to 75 eV on 13 surfaces, against cells of about 800 to 1,500 atoms, which for the amorphous ones were wider but no deeper. The projectile's fate was the same in 97%, and the energy that it kept differed by a mean 0.4% of the impact's. Where either cell lost an atom off its top, both lost as many in about 70%. The counts of broken bonds differed by 28% of their mean. In r²SCAN this method passed our check against measured scattering and trapping of noble gases on Pt and W, which doesn't test damage or sputtering. For Xe of 4 to 14 eV on Pt(111), the 89 of 96 trajectories that left at the measured angles lost a mean 47% of their energy, against 53% measured at 800 K (Rettner, Barker and Bethune, Phys. Rev. Lett. 67, 2183 (1991), read off a later replot). Their mean error was 11% of the loss, and 34% of its larger changes, of which 94% had the right sign. That met the mark that we had set beforehand. Of He atoms of 8, 15 and 25 eV on W(100), in a narrower cell of 64 atoms with the c(2×2) reconstruction, 0 of 32, 4 of 32, 9 of 32 weren't reflected, which a thin slab and a short run overstate, against 1%, 6%, 20% measured (van Gorkum and Kornelsen, Radiat. Eff. 52, 25 (1980)). That met the mark that we had set beforehand.", "depths": "Depths count down from the host's top, which is the highest atom of its own elements in the slab at rest, outside any loose molecule, and are negative above that. Bonds are judged by distance.", "first_atoms_near_the_line_of_flight_in_r²SCAN": [{"atom": "W", "depth_Å": 0.0, "off_the_line_by_Å": 0.9, "bonded_to": "9 W", "its_shortest_bond_Å": 2.49, "Bader_charge_e": -0.11}, {"atom": "W", "depth_Å": 1.5, "off_the_line_by_Å": 1.31, "bonded_to": "13 W", "its_shortest_bond_Å": 2.49, "Bader_charge_e": 0.07}, {"atom": "W", "depth_Å": 3.1, "off_the_line_by_Å": 1.12, "bonded_to": "14 W", "its_shortest_bond_Å": 2.72, "Bader_charge_e": 0.02}, {"atom": "W", "depth_Å": 4.66, "off_the_line_by_Å": 1.28, "bonded_to": "14 W", "its_shortest_bond_Å": 2.72, "Bader_charge_e": 0.03}], "outcome_in_r²SCAN": "The He is reflected, and keeps 14.07 eV (93.8% of its energy). Nothing else leaves within 106 fs. No bond is left broken or new.", "the_trajectory_in_r²SCAN": {"fs": 106, "steps": 96, "the_projectile's_greatest_depth_Å": -0.37, "its_closest_approaches_Å": {"W": 1.22}, "what_came_clear": [{"what": "He", "through": "the top", "clear_after_fs": 43, "kinetic_energy_far_away_eV": 14.07, "degrees_from_the_normal": 41, "turned_by_degrees": 139, "cost_of_the_rest_of_its_way_when_taken_out_eV": -0.01}], "greatest_kinetic_energy_of_one_of_the_slab's_atoms_eV": {"W": {"in_the_trajectory": 0.48, "from_a_head-on_collision_of_two_free_atoms": 1.25}}, "where_the_energy_is_at_the_end_eV": {"the_motion_of_all_that_left": 14.07, "the_motion_of_all_that_stayed": 0.28, "potential_energy": 0.56, "taken_up_by_friction": 0.04, "lost_by_the_total's_error": 0.05}, "some_steps": {"columns": ["fs", "the projectile's depth, Å", "its kinetic energy, eV", "its nearest atom, Å", "the slab's kinetic energy, eV", "the potential energy, eV"], "rows": [[0.5, -3.37, 14.96, "W 3.49", 0.0, 0.04], [2.9, -2.72, 14.86, "W 2.87", 0.0, 0.14], [5.3, -2.07, 14.62, "W 2.26", 0.0, 0.38], [7.8, -1.42, 13.64, "W 1.68", 0.0, 1.35], [10.6, -0.8, 6.81, "W 1.24", 0.06, 8.21], [11.2, -0.7, 6.06, "W 1.22", 0.12, 8.92], [13.7, -0.49, 9.74, "W 1.52", 0.4, 4.83], [16.7, -0.38, 9.0, "W 1.41", 0.51, 5.52], [22.5, -0.51, 11.74, "W 1.69", 0.63, 2.63], [28.3, -1.11, 12.15, "W 1.59", 0.79, 2.05], [36.0, -2.56, 13.92, "W 2.74", 0.74, 0.32], [41.0, -3.54, 14.06, "W 3.56", 0.68, 0.23], [81.8, null, null, null, 0.26, 0.61]]}}, "the_hardest_collision": {"about": "The step with the greatest force on the projectile, before anything had left. Its potential energy counts from the slab at rest and the projectile far away, and is a single point in each method on r²SCAN's structures. ", "fs": 11.2, "depth_Å": -0.7, "nearest_atom": "W", "distance_Å": 1.22, "r²SCAN_force_eV_per_Å": 35.1, "the_projectile's_kinetic_energy_eV": 6.06, "potential_energy_eV": {"r²SCAN": 8.92, "r²SCAN+rVV10": 8.88, "PBEsol": 8.5, "RPBE": 9.29}, "the_methods'_spread": "0.79 eV, which is 5% of the impact's energy"}, "starting_structure": {"about": "36 atoms at and beneath the first contact, relaxed in r²SCAN. All places are in Cartesian Å, with x and y from the aim, and z from the host's top. The line of flight crosses x = y = 0 at z = 2.00.", "cell": [[0.0, 8.942, 0.0], [-8.942, -4.471, 0.0], [0.0, 0.0, 25.1]], "atoms": ["W -0.47 -0.77 0.00", "W 1.80 0.91 0.00", "W -2.67 0.91 0.00", "W -0.46 3.70 0.00", "W 1.80 -3.56 0.00", "W 4.00 -0.76 0.00", "W -2.67 -3.56 0.00", "W -4.94 -0.76 0.00", "W -0.45 1.23 -1.50", "W 1.79 -1.08 -1.50", "W -2.68 -1.08 -1.50", "W -0.45 -3.24 -1.50", "W 1.79 3.39 -1.50", "W 4.02 1.23 -1.50", "W -2.68 3.39 -1.50", "W -4.92 1.23 -1.50", "W -0.45 -1.03 -3.10", "W 1.79 1.18 -3.10", "W -2.68 1.18 -3.10", "W -0.45 3.44 -3.10", "W 1.79 -3.29 -3.10", "W 4.02 -1.03 -3.10", "W -2.68 -3.29 -3.10", "W -4.92 -1.03 -3.10", "W -0.45 1.20 -4.66", "W 1.79 -1.04 -4.66", "W -2.68 -1.04 -4.66", "W -0.45 -3.27 -4.66", "W 1.79 3.43 -4.66", "W 4.02 1.20 -4.66", "W -2.68 3.43 -4.66", "W -4.92 1.20 -4.66", "W -0.44 -1.04 -6.27", "W 1.79 1.20 -6.27", "W -2.68 1.20 -6.27", "W -0.44 3.43 -6.27"]}, "run_times": ["r²SCAN relaxation in VASP, 3 runs (64 atoms): 2,251 to 3,655 s each on 32 vCPUs (AMD EPYC).", "single points of a free atom or molecule in VASP, in several spin states (r²SCAN) (1 atoms): 33 s on 16 vCPUs (AMD EPYC).", "a leg of a r²SCAN trajectory in VASP (65 atoms): 8,057 s on 32 vCPUs (AMD EPYC).", "single points in VASP (r²SCAN, r²SCAN+rVV10, PBEsol, RPBE), 2 runs (64 to 65 atoms): 1,292 to 1,382 s each on 32 vCPUs (AMD EPYC, Intel Xeon).", "single points of a free atom or molecule in VASP, in several spin states (r²SCAN, r²SCAN+rVV10, PBEsol, RPBE) (1 atoms): 79 s on 16 vCPUs (AMD EPYC).", "r²SCAN single point in VASP, with Bader's charges by critic2 (64 atoms): 726 s on 32 vCPUs (Intel Xeon)."]}